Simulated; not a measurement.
{"formula": "Mg5ZrAg6", "space_group": "Immm", "property": "optical response and colour of a metal", "method": {"name": "r²SCAN", "program": "dft", "known_error": "In our tests on 21 metals, its reflectance near 633 nm missed the measured one by 4 percentage points in the median, but by 19 to 28 in copper, TiN and AuAl₂, and in an earlier test by 38 in VN."}, "notes": ["The spectrum is that of independent particles, without local fields or spin–orbit coupling. The free electrons' damping isn't calculated, but taken as 0.1 eV. The transitions between bands are smeared by 0.1 eV, and their lifetimes, which would smooth peaks and dips, are left out.", "A reflectance is a flat surface's at normal incidence, and the colour is that of its mirror reflection in daylight. They and ε are means over polarisations. The film is free-standing and has that mean ε, and the sunlight is AM1.5G. The sphere is far smaller than the wavelength, and a value for a range is a mean over photon energy.", "r²SCAN puts the filled d bands of Ag too high, so any transitions from them begin too low, in a true metal by some tenths of an eV.", "The lowest plasmon is taken as the first energy at which ε₁ rises through zero with an ε₂ under 2, or under 5 if that zero is sharp. The strongest peak of energy loss can lie far higher. Over 8 eV ε₁ often grazes zero, so the plasmon can be many eV wide, and another zero could have counted. Its energy hasn't been tested against measurement."], "structure": {"cell": {"a": 4.711, "b": 6.697, "c": 14.1}, "sites": [["Mg", "2a", 0, 0, 0], ["Mg", "4i", 0, 0, 0.3346], ["Mg", "4j", 0.5, 0, 0.1669], ["Zr", "2d", 0.5, 0, 0.5], ["Ag", "4h", 0, 0.2508, 0.5], ["Ag", "8l", 0, 0.2456, 0.1671]], "relaxed_in": "r²SCAN", "starting_structure": "a calculated one from the Alexandria database"}, "values": {"unscreened_plasma_energy_of_free_electrons_eV": 3.96, "least_unscreened_plasma_energy_over_polarisations_eV": 3.09, "polarisation_of_plasmon_and_onset": "along b", "lowest_plasmon_eV": 8.71, "interband_onset_eV": null, "reflectance_percent": {"450 nm": 70, "550 nm": 68, "633 nm": 70, "650 nm": 70}, "permittivity_at_633_nm": {"ε1": -15, "ε2": 18}, "interband_ε2": {"0.5 eV": 107, "0.75 eV": 70, "1 eV": 55, "1.25 eV": 48, "1.5 eV": 30, "2 eV": 17, "3 eV": 6.4, "5 eV": 4.0}, "plasmonic_quality_−ε1/ε2_at_633_nm": 0.83, "colour_CIELAB": {"L*": 87, "a*": 2, "b*": -1, "C*": 2}, "sunlight_absorbed_by_an_opaque_piece_percent": 28, "daylight_through_a_10_nm_film_percent": 25, "width_of_hyperbolic_range_eV": 0.0, "absorption_of_a_small_sphere_in_water_um2_per_um3": {"400 to 700 nm": 17, "700 to 1350 nm": 3.4}, "mean_interband_ε2_from_800_to_2500_nm": 59}, "ground_state": {"method": "r²SCAN", "program": "dft", "energy_above_hull_meV_per_atom": 59, "magnetic_order": "none"}, "notes_on_the_results": {"notes": ["The free electrons' plasma energy is 3.96 eV (4.0 along a, 4.6 along b and 3.1 along c). The plasmon is given for light polarised along b, where the crystal conducts best. With the transitions between bands, the lowest plasmon lies at 8.71 eV, where that polarisation's ε₁ rises through zero and ε₂, with the free electrons' part, is 1.3.", "For light polarised along b, the ε₂ of the transitions between bands is already over 1 at 0.3 eV, the lowest energy that is looked at, so no onset is given. A clear window, in which it stays under 1 just above the plasmon, is looked for only where the plasmon lies under 5 eV.", "At 633 nm, by axis, ε is −5.6 + 19i along a, −17 + 18i along b and −21 + 16i along c. Depending on the polarisation, it reflects 59% along a, 73% along b and 79% along c, a contrast of 20 points.", "The absorption of a small sphere of it in water has no strong, clear peak between 0.5 and 5 eV, but rises to 127 μm² per μm³ by 5 eV. The sphere's plasmon needs ε₁ near −3.5 and a small ε₂.", "From 0.37 eV to 0.45 eV, ε₁ is negative for one polarisation and positive for another. But to count as hyperbolic it has to be larger in size than ε₂ in both, and no such range is 0.05 eV wide. Within that stretch it comes nearest at 0.40 eV, where ε is −42 + 129i along a, −104 + 139i along b and 3.5 + 157i along c."]}, "run_times": {"this_property": ["r²SCAN single point with independent-particle optics (12 atoms, 243 k-points, 160 bands, k·p interpolation between the k-points): 2.2 min on 4 vCPUs (AMD EPYC)."]}}